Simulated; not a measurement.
{"formula": "V2Si4O11", "space_group": "P-1", "property": "phonon spectrum", "method": {"name": "harmonic phonons by finite displacements in r²SCAN+U", "program": "The DFT code for the forces and phonopy 4.13 for the interpolation, with our own scripts for the force constants and sums", "known_error": "In our tests of r²SCAN on magnetic insulators, mostly with a U, the highest optical frequency at Γ, without any longitudinal shift, was typically 1% from the measured one and at worst 35% (17 crystals), and the entropy, which lacks the spins' part, up to 22% too low (4)."}, "notes": ["The force constants are from frozen waves at 8 distinct wavevectors, on a superlattice that is at least 13 Å across.", "The LO–TO splitting is from Born charges and ε∞ found by perturbation theory with PBEsol+U, on the crystal as relaxed in PBEsol+U, with a U of 2.4 eV on V, so the longitudinal modes and the highest frequency are less sure than the rest.", "The optical frequencies at Γ are without the shift of the longitudinal modes.", "The sums over the modes are given whether or not the crystal survives to each temperature, and leave out anharmonicity, thermal expansion and the spins' part.", "An instability between the calculated wavevectors could be missed, as could a weak one to a uniform strain.", "The Debye temperature is that of a Debye spectrum with the same mean frequency, and can lie far from the usual one, which rests on the sound waves.", "The dispersion's lines are in the reciprocal axes of the conventional cell, and run from Γ up to the wave that doubles the primitive cell. A point with * is interpolated, which is least sure for the lowest branches, and can make a real mode imaginary. At ζ = 0 the longitudinal modes have their shift for that direction. Only the lowest and the highest modes are listed, and … stands for the rest.", "Wavevectors q are in the reciprocal axes of the conventional cell.", "The remaining notes are on the crystal's structure and ground state.", "In our tests on oxides, the gap in r²SCAN with a U missed measured ones by 0.5 eV on average, and was about as often too wide as too narrow.", "r²SCAN+U can choose the wrong magnetic order, or give one to a crystal that really has none."], "caution": "The crystal's structure or ground state is in some doubt; see the notes after the results.", "values": {"has_imaginary_modes": false, "highest_frequency_cm-1": 1281, "optical_frequencies_at_gamma_cm-1": [82, 110, 124, 131, 133, 141, 148, 154, 159, 160, 173, 184, 185, 199, 201, 205, 212, 214, 222, 227, 232, 236, 240, 244, 247, 262, 266, 271, 274, 288, 295, 301, 304, 307, 313, 322, 330, 336, 339, 352, 356, 368, 381, 389, 389, 401, 416, 421, 425, 435, 438, 451, 455, 461, 473, 480, 504, 510, 514, 525, 527, 534, 547, 562, 570, 596, 615, 666, 671, 702, 717, 732, 748, 791, 799, 811, 823, 830, 837, 843, 856, 896, 904, 926, 931, 974, 976, 1053, 1053, 1056, 1057, 1071, 1074, 1106, 1112, 1134, 1141, 1255, 1256], "highest_longitudinal_frequency_at_gamma_cm-1": 1278, "frequencies_at_zone_boundary_cm-1": {"q = (0, 0, 1/2)": [55, 60, 79, 100, 104, 110, 122, 134, 138, 153, 154, 155, 159, 181, 181, 191, 195, 198, 207, 207, 210, 220, 226, 228, 236, 243, 254, 257, 258, 270, 274, 287, 287, 296, 298, 305, 307, 317, 317, 325, 326, 331, 356, 357, 363, 388, 392, 396, 396, 413, 423, 425, 432, 444, 446, 454, 463, 465, 499, 499, 510, 514, 516, 522, 549, 551, 566, 574, 613, 627, 652, 681, 711, 711, 735, 745, 793, 804, 811, 824, 834, 836, 852, 855, 905, 912, 933, 954, 974, 975, 1053, 1053, 1058, 1059, 1067, 1105, 1114, 1121, 1144, 1198, 1255, 1256], "q = (0, 1/2, 1/2)": [62, 91, 99, 104, 108, 111, 118, 128, 140, 148, 159, 161, 169, 178, 179, 190, 196, 198, 200, 217, 220, 221, 222, 234, 235, 247, 250, 254, 256, 266, 270, 286, 292, 292, 295, 304, 305, 311, 320, 324, 327, 337, 348, 359, 370, 379, 397, 400, 409, 410, 415, 415, 431, 439, 458, 460, 465, 469, 480, 506, 513, 513, 514, 528, 536, 554, 565, 573, 604, 621, 681, 681, 706, 716, 748, 749, 790, 799, 819, 820, 830, 837, 849, 856, 898, 900, 935, 938, 962, 1011, 1053, 1053, 1057, 1060, 1067, 1089, 1108, 1122, 1166, 1172, 1254, 1257], "q = (0, 1/2, 0)": [62, 76, 90, 100, 105, 111, 111, 140, 142, 151, 156, 161, 165, 167, 180, 181, 198, 201, 206, 210, 222, 224, 224, 229, 242, 246, 249, 250, 259, 261, 261, 288, 288, 298, 298, 302, 303, 312, 316, 324, 332, 340, 353, 359, 372, 381, 388, 403, 407, 412, 419, 420, 436, 441, 460, 461, 473, 473, 474, 501, 514, 515, 526, 534, 539, 540, 565, 567, 590, 610, 668, 684, 709, 711, 745, 749, 795, 804, 815, 818, 834, 837, 855, 860, 896, 905, 941, 943, 986, 1007, 1053, 1053, 1054, 1059, 1064, 1082, 1123, 1128, 1133, 1150, 1255, 1256], "q = (1/2, 0, 1/2)": [67, 83, 91, 101, 113, 119, 127, 131, 139, 144, 149, 161, 165, 170, 181, 202, 203, 204, 204, 210, 219, 225, 225, 228, 233, 244, 252, 258, 258, 261, 266, 274, 281, 290, 305, 307, 312, 315, 326, 338, 343, 343, 354, 354, 371, 386, 392, 394, 406, 412, 419, 422, 431, 435, 441, 448, 459, 459, 493, 500, 515, 520, 527, 543, 554, 557, 573, 585, 615, 620, 662, 672, 677, 679, 742, 760, 803, 811, 817, 821, 827, 835, 851, 864, 900, 901, 926, 940, 969, 973, 1051, 1054, 1071, 1071, 1081, 1089, 1099, 1126, 1146, 1147, 1262, 1281], "q = (1/2, 1/2, 0)": [68, 83, 104, 105, 114, 116, 121, 123, 140, 156, 156, 159, 171, 176, 180, 188, 189, 193, 201, 210, 219, 220, 224, 226, 240, 241, 241, 254, 266, 267, 272, 273, 278, 285, 296, 310, 312, 322, 334, 335, 343, 346, 347, 352, 371, 384, 397, 404, 406, 408, 414, 427, 442, 442, 448, 460, 464, 468, 484, 484, 505, 519, 534, 538, 543, 561, 576, 584, 600, 603, 661, 661, 684, 690, 750, 758, 808, 815, 818, 820, 837, 838, 842, 862, 893, 895, 933, 946, 961, 987, 1052, 1054, 1056, 1070, 1080, 1087, 1109, 1119, 1130, 1160, 1261, 1274], "q = (1/2, 0, 0)": [71, 81, 91, 99, 105, 113, 131, 134, 136, 146, 150, 152, 164, 175, 176, 187, 196, 206, 208, 211, 215, 217, 226, 229, 234, 239, 253, 257, 260, 261, 271, 284, 288, 289, 292, 308, 319, 323, 325, 339, 342, 346, 354, 355, 370, 385, 389, 398, 404, 406, 424, 428, 432, 440, 441, 444, 463, 467, 488, 498, 519, 523, 531, 544, 548, 557, 577, 593, 608, 609, 666, 670, 679, 683, 743, 757, 804, 806, 818, 822, 831, 843, 846, 851, 897, 901, 924, 936, 968, 973, 1052, 1053, 1063, 1064, 1080, 1082, 1117, 1126, 1141, 1143, 1269, 1276], "q = (1/2, 1/2, 1/2)": [72, 81, 99, 100, 111, 113, 129, 137, 143, 144, 155, 165, 169, 171, 188, 191, 198, 198, 206, 209, 215, 228, 229, 232, 236, 245, 249, 250, 259, 259, 268, 270, 282, 291, 297, 300, 317, 324, 325, 326, 338, 340, 350, 352, 370, 385, 401, 405, 407, 410, 422, 424, 434, 437, 444, 449, 466, 474, 485, 493, 507, 514, 524, 531, 548, 558, 571, 580, 604, 617, 659, 662, 686, 692, 753, 758, 808, 810, 815, 824, 829, 846, 852, 858, 895, 900, 927, 934, 971, 984, 1052, 1053, 1072, 1074, 1082, 1083, 1110, 1118, 1143, 1144, 1266, 1271]}, "dispersion_cm-1": {"(ζ, 0, 0)": {"ζ = 0": [0, 0, 0, 82, 110, 124, 131, 133, 143, 154, 155, 160, 167, 173, 184, 185, 199, "…", 1118, 1140, 1141, 1256, 1275], "ζ = 1/4*": [48, 53, 87, 96, 102, 122, 131, 136, 144, 151, 153, 155, 168, 172, 176, "…", 1128, 1139, 1143, 1262, 1276], "ζ = 1/2": [71, 81, 91, 99, 105, 113, 131, 134, 136, 146, 150, 152, 164, 175, 176, "…", 1126, 1141, 1143, 1269, 1276]}, "(0, ζ, 0)": {"ζ = 0": [0, 0, 0, 82, 110, 124, 132, 133, 146, 150, 154, 160, 161, 173, 184, 186, 199, "…", 1122, 1141, 1145, 1255, 1256], "ζ = 1/4*": [37, 46, 73, 90, 106, 119, 125, 134, 142, 147, 157, 159, 163, 176, 180, "…", 1125, 1137, 1149, 1255, 1256], "ζ = 1/2": [62, 77, 90, 100, 105, 111, 111, 140, 142, 151, 156, 161, 165, 167, 180, 181, "…", 1128, 1133, 1150, 1255, 1256]}, "(0, 0, ζ)": {"ζ = 0": [0, 0, 0, 82, 110, 124, 131, 133, 141, 148, 154, 160, 160, 173, 184, 186, 199, "…", 1121, 1141, 1192, 1255, 1256], "ζ = 1/4*": [33, 35, 80, 89, 104, 115, 127, 133, 134, 147, 154, 155, 161, 177, 182, "…", 1121, 1142, 1195, 1255, 1256], "ζ = 1/2": [55, 60, 79, 100, 104, 111, 122, 134, 138, 153, 153, 155, 159, 181, 181, "…", 1121, 1144, 1198, 1255, 1256]}}, "density_of_states": {"bin_width_cm-1": 100, "percent_of_modes": [3, 14, 17, 13, 12, 9, 5, 3, 8, 5, 6, 4, 2]}, "mean_frequency_cm-1": 511, "mean_frequency_by_element_cm-1": {"V": 268, "Si": 597, "O": 524}, "debye_temperature_of_the_mean_frequency_K": 980, "widest_gap_cm-1": 43, "branch_groups": [{"branches": 70, "range_cm-1": [0, 628], "kinetic_energy_percent": {"O": 65, "Si": 18, "V": 17}}, {"branches": 4, "range_cm-1": [652, 721], "kinetic_energy_percent": {"O": 66, "Si": 30}}, {"branches": 2, "range_cm-1": [731, 761], "kinetic_energy_percent": {"O": 55, "Si": 43}}, {"branches": 8, "range_cm-1": [790, 865], "kinetic_energy_percent": {"Si": 57, "O": 43}}, {"branches": 2, "range_cm-1": [893, 916], "kinetic_energy_percent": {"O": 66, "Si": 33}}, {"branches": 4, "range_cm-1": [924, 1025], "kinetic_energy_percent": {"O": 65, "Si": 34}}, {"branches": 10, "range_cm-1": [1050, 1211], "kinetic_energy_percent": {"O": 75, "Si": 24}}, {"branches": 2, "range_cm-1": [1254, 1281], "kinetic_energy_percent": {"O": 80, "Si": 20}}], "zero_point_energy_meV_per_atom": 95.0, "vibrational_free_energy_meV_per_atom": {"50 K": 95, "100 K": 94, "200 K": 88, "298 K": 76, "600 K": 9, "1000 K": -131}, "vibrational_entropy_J_per_K_mol_atoms": {"50 K": 0.7, "100 K": 3.0, "200 K": 8.9, "298 K": 14.4, "600 K": 27.6, "1000 K": 39.2}, "isochoric_heat_capacity_J_per_K_mol_atoms": {"50 K": 1.7, "100 K": 5.6, "200 K": 11.8, "298 K": 15.8, "600 K": 21.4, "1000 K": 23.5}, "isochoric_specific_heat_at_298_K_J_per_g_K": 0.688, "mean_on_site_force_constant_N_per_m": {"V": 288, "Si": 767, "O": 360}, "rms_displacement_along_one_axis_at_298_K_Å": {"V": 0.07, "Si": 0.069, "O": 0.091}, "rms_displacement_along_one_axis_at_0_K_Å": {"V": 0.04, "Si": 0.041, "O": 0.057}, "rms_displacement_by_axis_at_298_K_Å": {"V": {"a": 0.074, "b": 0.073, "c": 0.062}, "Si": {"a": 0.065, "b": 0.072, "c": 0.068}, "O": {"a": 0.092, "b": 0.091, "c": 0.09}}}, "structure": {"cell": {"a": 6.898, "b": 7.203, "c": 8.527, "alpha": 100.02, "beta": 102.67, "gamma": 102.69}, "sites": [["V", "2i", 0.136, 0.3758, 0.1141], ["V", "2i", 0.3656, 0.6223, 0.8873], ["Si", "2i", 0.01, 0.2116, 0.7246], ["Si", "2i", 0.2789, 0.6205, 0.4801], ["Si", "2i", 0.2723, 0.9832, 0.1073], ["Si", "2i", 0.4494, 0.2242, 0.7124], ["O", "2i", 0.073, 0.4147, 0.8741], ["O", "2i", 0.1398, 0.7713, 0.4405], ["O", "2i", 0.0883, 0.9652, 0.1978], ["O", "2i", 0.1959, 0.7972, 0.9474], ["O", "2i", 0.1736, 0.4215, 0.3369], ["O", "2i", 0.2071, 0.1626, 0.6811], ["O", "2i", 0.3003, 0.5878, 0.662], ["O", "2i", 0.3222, 0.2017, 0.0734], ["O", "2i", 0.4406, 0.581, 0.1299], ["O", "2i", 0.4999, 0.728, 0.453], ["O", "2i", 0.4732, 0.9565, 0.2311]], "relaxed_in": "r²SCAN+U (U = 1 eV on V)", "starting_structure": "a calculated one from the Alexandria database"}, "ground_state": {"method": "r²SCAN+U", "program": "dft", "energy_above_hull_meV_per_atom": 89, "magnetic_order": "antiferromagnetic", "kind_of_order_is_decided_in_this_method": false}, "notes_on_the_results": {"notes": ["The zone's boundary is listed only where a wave doubles the cell. The softest mode there has 42% of its kinetic energy on O, 34% on V and 24% on Si, and moves the atoms mostly along a. O moves furthest.", "The forces are those of its calculated antiferromagnetic order at 0 K.", "The remaining notes are on the crystal's structure and ground state.", "The magnetic order is undecided, since the lowest states are too close to rank with confidence.", "The gap depends on the order: in r²SCAN+U and on the same k-points, another state, with a net moment of 4.0 μB per formula unit, has a gap that is 0.16 eV narrower."]}, "run_times": {"this_property": ["r²SCAN+U single point, 460 runs (spin-polarised): from 33 s (34 atoms, 96 k-points) to 6.5 min (68 atoms, 48 k-points) on 16 vCPUs, summing to 23 h.", "PBEsol+U single point, 2 runs (34 atoms, spin-polarised): 51 s (36 k-points) and 5.0 min (120 k-points) on 4 vCPUs.", "PBEsol+U single point (34 atoms, 36 k-points, spin-polarised): 17 s on 16 vCPUs (AMD EPYC).", "PBEsol+U search for the lowest filling of the orbitals (34 atoms, 8 k-points, spin-polarised, light settings): 71 s on 4 vCPUs (AMD EPYC).", "PBEsol+U relaxation (34 atoms, 36 k-points, spin-polarised, 7 steps): 3.2 min on 4 vCPUs (Intel Xeon 6975P-C).", "PBEsol+U single point with band energies, 2 runs (34 atoms, 120 k-points, spin-polarised): 6 s (bands at 45 k-points) and 6 s (bands at 77 k-points) on one H100 GPU.", "PBEsol+U DFPT permittivity and Born charges with their ground state (34 atoms, 45 k-points, 96-point k-mesh for the field's response in a reduced basis, spin-polarised): 21 min on 16 vCPUs (AMD EPYC).", "phonopy, phonon spectrum and thermal properties from given force constants (34 atoms): 63 s on 4 vCPUs (Intel Xeon).", "phonopy, phonon density of states from given force constants (34 atoms): 22 s on 4 vCPUs (Intel Xeon).", "phonopy, phonon dispersion from given force constants (34 atoms): 4 s on 4 vCPUs (Intel Xeon).", "Together these used 373 vCPU-hours and 12 s of an H100."]}}